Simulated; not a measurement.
{"formula": "Zr2RuGa3", "space_group": "P6_3/mmc", "property": "magnetic moments under pressure", "method": {"name": "r²SCAN, from cells of slightly less and more volume with the shape and atoms relaxed, at 0 K", "program": "dft", "known_error": "In our tests of r²SCAN on three strongly magnetic metals, the net moment's fall with pressure was within 12% of the measured one in two of them, but three times too small in YFe₂, and in 29 crystals whose d ln m/d ln V was 1 or more, another meta-GGA found no magnetic order in half, and typically differed by a factor of two in the rest."}, "caution": "The crystal's structure or ground state is in some doubt; see the notes after the results.", "structure": {"cell": {"a": 5.243, "c": 8.412}, "sites": [["Zr", "4f", "1/3", "2/3", 0.0573], ["Ru", "2a", 0, 0, 0], ["Ga", "6h", 0.832, 0.664, 0.25]], "relaxed_in": "r²SCAN", "starting_structure": "a calculated one from the Alexandria database"}, "values": {"log_moment_slope_with_log_volume": 0.93, "hydrostatic_bulk_modulus_GPa": 150}, "ground_state": {"method": "r²SCAN", "program": "dft", "energy_above_hull_meV_per_atom": 26, "magnetic_order": "ferromagnetic"}, "notes_on_the_results": {"notes": ["With 2% less and more volume (steps of 0.02 in ln V), and the shape and atoms relaxed, in the same magnetic order, the pressure changes by +3.13 and −2.86 GPa, which is a bulk modulus of 150 GPa. Each 1% of volume changes a by 0.37% and c by 0.26%.", "The integral of the spin density's size, which is 0.15 μB per atom, changes by −1.87% when squeezed and by +1.85% when stretched, so d ln m/d ln V is 0.93. The net moment changes by −0.008 and +0.007 μB per formula unit.", "The remaining notes are on the crystal's structure and ground state.", "DFT often gives a metal weak moments that the real one lacks, so this one's may not be real."]}, "run_times": {"this_property": ["r²SCAN relaxation in a fixed cell, 5 runs (12 atoms, 600 k-points, spin-polarised): from 18 s (1 step) to 40 s (4 steps) on 16 vCPUs (AMD EPYC), summing to 2.7 min."]}}